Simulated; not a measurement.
{"material": "amorphous SiO₂/largely crystalline HfO₂ with an oxide layer of 50% Mg and 50% Zr", "family": "dipole layers between amorphous silica and largely crystalline hafnia", "design": {"dopant": "Zr", "codopant": "Mg", "share": 50}, "added_cations_1e14_per_cm2": {"Mg": 3.63, "Zr": 3.63}, "method": "Learned potentials made this structure. NEP89 quenched the two films, and PET-MAD relaxed them, and then, with every mass set to 25 u, melted the middle of the stack at 5000 K, held it at 3200 K for 4.5 ps, cooled it to 1400 K in 9 ps and then to 100 K, and relaxed it. r²SCAN at 500 eV (PAW, Γ point, dipole correction) then relaxed it for up to 12 steps, towards 0.12 eV/Å. Atoms tagged 0 stayed where the potentials put them, and those tagged 2 moved as one body. The undoped stacks' and crystalline oxides' values were calculated beforehand in the DFT code, with the same PAW files. A threshold shift is the vacuum step of a blank, which is the same stack with a layer of HfO₂, less this stack's.", "check_against_measurements": "This method missed its check: for six elements, differences between mean shifts were 0.32 V off, where 0.25 was allowed and predicting no change gives 0.44. That supports a large change's direction, and not its size. The other quantities are unchecked. No measured shift was compared for Zr.", "limits": "There is no silicon channel, gate metal or fixed charge, and the layer was put at the interface by hand. The potentials have no explicit long-range electrostatics. PET-MAD's energies favour large dipoles more than r²SCAN's do, so it probably exaggerates differences between layers. The slab's free faces can set its gap. The melt's height is fixed by an assumed volume for each oxide, which the added thickness mostly repeats.", "note": "This is one small glass. Its step scatters from glass to glass by 0.6 to 1.2 V, depending on the layer, so only the mean of many is a prediction. A state's shares are as the DFT code divides it among the atoms, and another division would give other shares.", "zero_of_the_shifts": "The blank only adds HfO₂ to HfO₂, which should shift nothing, yet its vacuum step lies 0.26 ± 0.05 V from that of the stack with no layer, for an unknown cause. So the zero of these shifts is unsure by about that much, and those from the blank were mostly more negative than the measured ones. This layer's mean shift is negative from the blank and positive from the stack with no layer, so the calculation doesn't show which way it moves a threshold.", "threshold_shift_of_all_cells_V": {"mean": -0.186, "standard_error": 0.068, "cells": 127, "mean_from_the_stack_with_no_layer": 0.075}, "r2SCAN": {"vacuum_step_hafnia_less_silica_eV": -0.655, "slab_gap_eV": 4.4, "highest_filled_state_shares": {"O": 0.95, "Si": 0.0, "Hf": 0.04, "Mg": 0.0, "Zr": 0.0}, "lowest_empty_state_shares": {"O": 0.33, "Si": 0.02, "Hf": 0.05, "Mg": 0.01, "Zr": 0.6}, "threshold_shift_V": -0.763, "largest_force_left_eV_per_angstrom": 0.082, "dopants": {"Mg": {"effective_coordination_number": 4.52, "oxygen_bond_angstrom": 2.013, "share_of_its_oxygens_on_Si": 0.37, "share_of_its_oxygens_on_Hf": 0.79}, "Zr": {"effective_coordination_number": 5.3, "oxygen_bond_angstrom": 2.088, "share_of_its_oxygens_on_Si": 0.38, "share_of_its_oxygens_on_Hf": 0.67}}, "Si_O_Si_bridges": 41, "oxygens_on_one_Si": 14, "O_O_bonds": 0}, "structure_from_the_learned_potentials": {"cell_angstrom": [10.5, 10.5, 29.0], "elements": "O O O O O O Si O O O O O Si Si O O Si O O Si O O Si Si O O O Si O Si Si O O O O O Si O O O Si O O Si Si Si O Si Si Si Si Si O O Si Si O O O O O Si O O Si O O O O O O O Hf O Hf Hf O Hf Hf Hf O Hf O O O O O O O Hf Hf O Hf Hf O O O O Hf O O O Hf O O O O Hf O O O O O Hf O O O Hf Hf Hf O Hf O O O Hf Hf O O O O O O O O O O Hf Hf O O O Hf O Mg O O O O Zr O Mg O Zr O O Zr O O Mg Zr O O Mg", "tags": "11011101000011110100001111110101011001101010001011111001111110011000000121112121222212212121211121221121211211122111211112222122112212222121112211111111111111111111", "positions_angstrom": [[7.962, 2.972, 11.865], [1.576, 9.099, 11.864], [5.738, 10.232, 6.427], [7.873, 3.748, 14.526], [2.33, 7.73, 14.954], [3.631, 0.17, 11.11], [6.43, 6.566, 7.655], [9.008, 10.156, 12.857], [1.25, 0.537, 7.54], [0.655, 1.933, 5.419], [3.642, 8.702, 6.865], [6.142, 5.999, 9.177], [7.147, 3.095, 13.238], [4.921, 6.42, 10.139], [10.04, 1.422, 9.236], [5.854, 9.393, 12.708], [0.728, 7.141, 8.056], [2.239, 1.786, 9.598], [9.621, 7.134, 5.509], [8.644, 1.46, 8.394], [10.139, 5.967, 7.813], [3.02, 0.403, 5.747], [4.754, 3.752, 11.717], [3.935, 3.071, 16.006], [6.916, 9.31, 15.082], [7.63, 0.609, 10.838], [9.566, 5.826, 13.948], [2.891, 9.236, 15.142], [0.461, 9.756, 5.314], [6.606, 8.113, 12.103], [0.999, 1.764, 8.576], [4.353, 5.007, 10.767], [2.16, 6.698, 7.403], [0.851, 7.432, 9.676], [5.596, 2.571, 10.923], [4.944, 6.432, 6.94], [1.363, 0.512, 5.923], [7.658, 2.523, 9.181], [7.721, 8.565, 11.042], [7.773, 0.113, 8.168], [3.069, 0.362, 9.584], [8.379, 9.39, 5.997], [1.122, 3.32, 14.057], [7.14, 9.61, 7.054], [4.124, 10.233, 6.804], [3.674, 7.267, 7.576], [6.627, 1.68, 13.869], [10.28, 2.947, 6.404], [8.542, 6.99, 14.388], [8.628, 9.898, 11.354], [0.902, 8.91, 10.362], [7.185, 2.144, 10.671], [3.345, 9.884, 13.671], [0.056, 8.493, 7.46], [9.87, 8.713, 6.008], [2.551, 10.318, 12.296], [1.997, 9.665, 9.435], [9.5, 8.193, 14.977], [5.86, 4.146, 12.934], [10.183, 9.362, 17.654], [3.412, 3.252, 12.459], [9.252, 5.818, 6.457], [8.962, 2.128, 6.942], [5.445, 7.21, 11.432], [2.411, 2.513, 13.54], [9.746, 4.379, 5.813], [3.961, 7.389, 9.171], [6.796, 8.162, 7.718], [7.65, 5.815, 6.862], [4.055, 0.388, 8.298], [0.745, 3.134, 7.72], [1.644, 9.891, 15.937], [5.138, 6.664, 22.156], [5.593, 1.019, 16.193], [3.215, 6.31, 16.239], [8.569, 5.551, 18.196], [5.137, 2.78, 23.629], [6.879, 8.359, 19.606], [3.387, 4.076, 23.259], [8.721, 0.343, 18.171], [1.638, 2.781, 23.631], [6.889, 9.327, 23.257], [10.388, 0.297, 21.871], [6.888, 2.826, 21.675], [10.403, 1.474, 18.09], [5.14, 8.032, 23.627], [5.137, 10.472, 23.681], [7.09, 1.76, 18.066], [3.386, 2.825, 21.674], [0.576, 8.026, 16.362], [3.388, 9.326, 23.257], [4.538, 7.412, 17.628], [6.885, 4.076, 23.259], [10.44, 2.769, 19.597], [5.161, 1.658, 19.874], [3.722, 2.459, 17.549], [3.388, 0.298, 21.867], [8.555, 0.875, 16.095], [8.636, 6.662, 22.157], [10.391, 8.077, 21.67], [1.598, 6.954, 20.067], [8.603, 1.601, 20.017], [10.388, 9.324, 23.258], [1.442, 9.47, 19.662], [3.389, 5.549, 21.87], [9.95, 9.59, 10.432], [5.073, 4.13, 19.891], [1.637, 6.662, 22.155], [1.033, 5.907, 16.058], [6.799, 4.414, 18.012], [5.469, 3.604, 15.779], [8.638, 8.031, 23.628], [8.637, 10.473, 23.686], [6.907, 3.045, 19.62], [10.177, 6.821, 17.988], [5.131, 9.427, 19.716], [10.389, 2.824, 21.677], [6.116, 7.947, 16.35], [10.349, 8.221, 19.572], [3.233, 3.203, 19.457], [6.781, 9.575, 17.817], [5.139, 1.413, 22.156], [3.389, 8.076, 21.672], [1.637, 5.222, 23.682], [5.137, 5.222, 23.684], [5.27, 5.673, 18.6], [1.638, 1.412, 22.158], [8.639, 2.782, 23.632], [2.13, 7.616, 17.637], [9.376, 4.25, 16.814], [8.634, 5.222, 23.685], [6.886, 5.548, 21.869], [3.393, 5.161, 18.131], [6.891, 8.077, 21.671], [1.637, 8.031, 23.626], [6.89, 0.3, 21.869], [1.639, 10.472, 23.684], [5.146, 0.434, 18.236], [10.387, 4.076, 23.261], [8.593, 6.852, 20.02], [5.241, 6.915, 20.099], [8.803, 4.117, 19.577], [8.64, 1.414, 22.16], [10.385, 5.549, 21.871], [8.748, 10.028, 14.689], [4.408, 9.257, 15.731], [3.338, 10.201, 18.143], [3.422, 2.027, 14.791], [6.983, 6.967, 18.044], [5.486, 10.464, 14.326], [1.837, 1.184, 12.777], [1.464, 5.853, 18.478], [3.079, 4.39, 15.666], [7.142, 2.316, 16.076], [7.416, 7.209, 13.221], [7.59, 6.5, 15.636], [3.206, 8.498, 19.394], [1.37, 4.104, 19.224], [4.99, 6.553, 15.294], [1.441, 0.2, 18.04], [10.432, 4.535, 15.148], [1.785, 1.763, 19.994], [8.632, 9.436, 19.695], [6.22, 5.176, 14.755]]}, "structure_after_r2SCAN": {"cell_angstrom": [10.5, 10.5, 29.0], "elements": "O O O O O O Si O O O O O Si Si O O Si O O Si O O Si Si O O O Si O Si Si O O O O O Si O O O Si O O Si Si Si O Si Si Si Si Si O O Si Si O O O O O Si O O Si O O O O O O O Hf O Hf Hf O Hf Hf Hf O Hf O O O O O O O Hf Hf O Hf Hf O O O O Hf O O O Hf O O O O Hf O O O O O Hf O O O Hf Hf Hf O Hf O O O Hf Hf O O O O O O O O O O Hf Hf O O O Hf O Mg O O O O Zr O Mg O Zr O O Zr O O Mg Zr O O Mg", "tags": "11011101000011110100001111110101011001101010001011111001111110011000000121112121222212212121211121221121211211122111211112222122112212222121112211111111111111111111", "positions_angstrom": [[7.946, 2.942, 11.867], [1.573, 9.066, 11.853], [5.738, 10.232, 6.427], [7.85, 3.696, 14.53], [2.326, 7.664, 14.93], [3.634, 0.132, 11.099], [6.43, 6.566, 7.655], [8.983, 10.121, 12.838], [1.25, 0.537, 7.54], [0.655, 1.933, 5.419], [3.642, 8.702, 6.865], [6.142, 5.999, 9.177], [7.126, 3.046, 13.239], [4.916, 6.411, 10.139], [10.041, 1.422, 9.231], [5.864, 9.39, 12.693], [0.728, 7.141, 8.056], [2.24, 1.774, 9.593], [9.621, 7.134, 5.509], [8.644, 1.46, 8.394], [10.139, 5.967, 7.813], [3.02, 0.403, 5.747], [4.744, 3.73, 11.707], [3.913, 3.007, 15.998], [6.896, 9.246, 15.075], [7.629, 0.599, 10.809], [9.541, 5.771, 13.927], [2.876, 9.171, 15.123], [0.461, 9.756, 5.314], [6.606, 8.109, 12.083], [0.999, 1.764, 8.576], [4.353, 4.994, 10.763], [2.16, 6.698, 7.403], [0.848, 7.42, 9.67], [5.584, 2.558, 10.897], [4.944, 6.432, 6.94], [1.363, 0.512, 5.923], [7.661, 2.524, 9.178], [7.704, 8.556, 11.0], [7.773, 0.113, 8.168], [3.064, 0.348, 9.583], [8.379, 9.39, 5.997], [1.113, 3.267, 14.033], [7.14, 9.61, 7.054], [4.124, 10.233, 6.804], [3.674, 7.267, 7.576], [6.597, 1.636, 13.859], [10.28, 2.947, 6.404], [8.525, 6.945, 14.357], [8.614, 9.881, 11.331], [0.894, 8.897, 10.356], [7.176, 2.132, 10.662], [3.336, 9.829, 13.659], [0.056, 8.493, 7.46], [9.87, 8.713, 6.008], [2.555, 10.278, 12.286], [1.984, 9.658, 9.425], [9.48, 8.138, 14.96], [5.845, 4.104, 12.929], [10.157, 9.281, 17.632], [3.401, 3.222, 12.442], [9.252, 5.818, 6.457], [8.962, 2.128, 6.942], [5.434, 7.207, 11.424], [2.407, 2.47, 13.521], [9.746, 4.379, 5.813], [3.961, 7.389, 9.171], [6.796, 8.162, 7.718], [7.65, 5.815, 6.862], [4.055, 0.388, 8.298], [0.745, 3.134, 7.72], [1.624, 9.822, 15.909], [5.125, 6.593, 22.146], [5.592, 0.952, 16.188], [3.193, 6.241, 16.227], [8.558, 5.474, 18.196], [5.124, 2.709, 23.619], [6.867, 8.276, 19.598], [3.374, 4.005, 23.249], [8.708, 0.267, 18.166], [1.625, 2.71, 23.622], [6.876, 9.256, 23.247], [10.375, 0.226, 21.861], [6.874, 2.755, 21.665], [10.391, 1.388, 18.079], [5.127, 7.961, 23.617], [5.124, 10.401, 23.671], [7.074, 1.68, 18.066], [3.373, 2.754, 21.664], [0.553, 7.952, 16.336], [3.375, 9.256, 23.247], [4.513, 7.348, 17.626], [6.872, 4.005, 23.249], [10.432, 2.684, 19.589], [5.148, 1.584, 19.859], [3.703, 2.384, 17.531], [3.375, 0.227, 21.857], [8.534, 0.824, 16.083], [8.623, 6.591, 22.147], [10.378, 8.006, 21.66], [1.584, 6.882, 20.05], [8.594, 1.524, 20.004], [10.375, 9.253, 23.248], [1.417, 9.398, 19.633], [3.376, 5.478, 21.86], [9.945, 9.578, 10.416], [5.053, 4.059, 19.88], [1.624, 6.591, 22.145], [1.009, 5.854, 16.017], [6.787, 4.333, 18.01], [5.447, 3.534, 15.772], [8.625, 7.96, 23.618], [8.624, 10.402, 23.676], [6.892, 2.97, 19.611], [10.156, 6.742, 17.965], [5.12, 9.351, 19.704], [10.376, 2.753, 21.667], [6.099, 7.888, 16.348], [10.335, 8.146, 19.558], [3.216, 3.134, 19.445], [6.765, 9.49, 17.806], [5.126, 1.342, 22.146], [3.376, 8.004, 21.662], [1.624, 5.151, 23.672], [5.124, 5.151, 23.674], [5.25, 5.599, 18.589], [1.625, 1.341, 22.149], [8.626, 2.711, 23.622], [2.1, 7.544, 17.614], [9.357, 4.191, 16.792], [8.621, 5.151, 23.675], [6.873, 5.477, 21.859], [3.371, 5.092, 18.121], [6.878, 8.006, 21.661], [1.624, 7.96, 23.616], [6.877, 0.229, 21.859], [1.626, 10.401, 23.674], [5.13, 0.349, 18.23], [10.374, 4.005, 23.251], [8.577, 6.773, 20.005], [5.239, 6.834, 20.088], [8.797, 4.033, 19.559], [8.627, 1.343, 22.15], [10.372, 5.478, 21.861], [8.727, 9.976, 14.676], [4.388, 9.19, 15.721], [3.324, 10.121, 18.131], [3.413, 1.974, 14.768], [6.964, 6.885, 18.026], [5.472, 10.416, 14.338], [1.843, 1.146, 12.746], [1.443, 5.779, 18.463], [3.048, 4.321, 15.667], [7.134, 2.267, 16.09], [7.425, 7.196, 13.179], [7.564, 6.453, 15.596], [3.187, 8.427, 19.381], [1.348, 4.025, 19.194], [4.97, 6.477, 15.303], [1.423, 0.109, 17.997], [10.411, 4.474, 15.124], [1.774, 1.698, 19.988], [8.617, 9.358, 19.686], [6.204, 5.11, 14.768]]}, "run_times": ["melt and quench of 2 cells with the learned potential PET-MAD, 64 runs (164 atoms): 2,145 to 4,724 s each on 4 vCPUs (AMD EPYC, Intel Xeon).", "r²SCAN relaxation, 127 runs (164 atoms): 98 to 1,416 s each on 16 vCPUs (AMD EPYC, Intel Xeon).", "HSE06 single point, 4 runs (164 atoms): 370 to 740 s each on 16 vCPUs (AMD EPYC, Intel Xeon)."]}